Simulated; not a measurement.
{"formula": "Y3In", "space_group": "Pm-3m", "property": "orbital make-up of the electronic states", "method": {"name": "r²SCAN, with Löwdin's projections of the states", "program": "our DFT code", "known_error": "In our tests on 61 crystals, our DFT code and VASP agreed within 0.05 eV on a centre and 1 point on a share nine times in ten, but another choice of orbitals often changes a share by 10 to 60% of itself, and typically moves a centre by 0.1 eV, or by 0.3 for an early metal's d and 0.7 for a metal's p."}, "notes": ["Our DFT code projects the states on free atoms' orbitals, made orthogonal by Löwdin's method, and our own script averages over energy, so counts and shares are approximate.", "A shell's centre is the mean energy of the middle 80% of its filled states, over all its element's atoms, and its marks are the means around their 10% and 90% points. Its count includes its share of the bonds, so a formally empty shell has one too.", "Energies are from the Fermi level, and states are counted down to −17 eV. A shell may have gaps between its marks, so its centre is a mean and needn't be a level. Weight in a distant band can pull a mark far out, and the centre too.", "Densities of states are of both spins, and are converged to about 5%, except beside narrow peaks and in dips. Those at the Fermi level are averaged over about 0.1 eV, so beside a steep edge they take in its tail.", "The rest of the states lies in shells that aren't named, such as most elements' outer s, or in no orbital, as between the atoms. Most metals' empty p shells aren't projected on, so their neighbours' counts and shares take in part of that weight.", "The d shell of Y is wide enough to take in part of the neighbours' states, so its weight in the filled states and at the Fermi level can be too high.", "These states are calculated without spin–orbit coupling, which would split In 5p.", "The remaining notes are on the crystal's structure and ground state.", "r²SCAN can give a metal moments that are too large, or that the real one lacks, and can choose the wrong order."], "caution": "The crystal's structure or ground state is in some doubt; see the notes after the results.", "values": {"filled_shells": {"Y 4d": {"electrons_per_atom": 2.0, "centre_eV": -1.2, "lower_mark_eV": -3.5, "upper_mark_eV": -0.3}, "In 5s": {"electrons_per_atom": 1.2, "centre_eV": -5.67, "lower_mark_eV": -6.3, "upper_mark_eV": -4.3}, "In 5p": {"electrons_per_atom": 2.6, "centre_eV": -1.67, "lower_mark_eV": -3.1, "upper_mark_eV": -0.8}}, "states_at_the_fermi_level_per_eV_per_atom": 0.69, "mean_states_per_eV_per_atom_in_ranges_from_the_fermi_level": {"−1.5 to 0 eV": 1.02, "−0.3 to 0 eV": 0.68, "0 to 0.3 eV": 0.78, "0 to 1.5 eV": 1.05}, "shares_at_the_fermi_level_percent": {"Y 4d": 81, "In 5p": 6, "the rest": 12}, "states_at_the_fermi_level_per_eV_per_atom_of_its_element": {"Y 4d": 0.75, "In 5s": 0.005, "In 5p": 0.18}}, "structure": {"cell": {"a": 4.876}, "sites": [["Y", "3c", 0, 0.5, 0.5], ["In", "1a", 0, 0, 0]], "relaxed_in": "r²SCAN", "starting_structure": "a calculated one from the Alexandria database"}, "ground_state": {"method": "r²SCAN", "program": "our DFT code", "energy_above_hull_meV_per_atom": 30, "magnetic_order": "ferromagnetic"}, "notes_on_the_results": {"notes": ["Within 1.5 eV of the Fermi level the density of states, per eV and atom and averaged over about 0.1 eV, is highest (2.03) at −1.10 eV. It stays above half of that from −1.33 to −0.88 eV. Within 1.5 eV of the Fermi level it is lowest (0.51) at −1.45 eV.", "The remaining notes are on the crystal's structure and ground state.", "Another structure of this formula, one from the Materials Project in space group P6_3/mmc, lies 9 meV per atom below the crystal."]}, "run_times": {"this_property": ["Our DFT code, r²SCAN single point with density of states (4 atoms, 7×7×7 k-mesh, 14×14×14 k-mesh for the density of states, spin-polarised): 19 s on 4 vCPUs (AMD EPYC)."]}}